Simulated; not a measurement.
{"material": "amorphous Ti₀.₉Hf₀.₁O₁.₂₂N₀.₅₂ on GaN", "family": "amorphous insulators on GaN and silicon carbide", "design": {"channel": "GaN", "host": "Ti", "guest": "Hf", "share": 0.1, "nitrogen": 0.3}, "what": "one periodic stack of amorphous Ti₀.₉Hf₀.₁O₁.₂₂N₀.₅₂ and GaN(0001), with two interfaces", "formula": "Ga120Hf4Ti37H18N144O55", "method": "Quenched from the melt with the learned potential PET-MAD, and partly relaxed in r²SCAN with the channel's inner planes held. The barriers use this stack's line-up, HSE06 edges for the channel, and dielectric-dependent PBE0 edges for the vibrating glass. The channel is two mirrored halves, whose backs are capped with hydrogen and face each other across a gap.", "check_against_measurements": {"summary": "Barriers for holes were compared with 18 photoemission values from three groups, mostly of simple oxides on GaN. A change of insulator within one group's values was 0.63 eV off, against 1.03 eV for predicting no change, but among the metal oxides alone it was hardly better than predicting no change. Barriers for electrons failed the same check (1.6 eV off, no better than no change), and oxynitrides, the interface's own dipole and the other properties are unchecked.", "properties": {"barrier for holes": {"bar": "missed, with an error in a change of 0.63 eV, where 0.5 was allowed and predicting no change gives 1.03", "least_change_taken_as_resolved": "0.65 eV"}}, "failed": {"barrier for electrons": "an error in a change of 1.63 eV, against a bar of 0.50 and 1.60 for predicting no change"}}, "known_limit": "Against 12 measured cases on GaN and SiC, ten of this method's conduction edges were within about 0.8 eV, as often high as low. MgO's was about 3 eV too low, and that of an oxide of Al and Ti 1.5 eV too high. So a change in the barrier for electrons between insulators was no better than predicting none.", "caveats": ["By our own rule, a cell is partly crystallised if its cations' strongest Bragg peak is over half a perfect crystal's. Glassy ones have 0.15 to 0.4 of it, and some lie between.", "The hybrid's gaps of these glasses can miss those of real films by about 2 eV either way. Silica's is 9.9 eV against a measured 8.9 (Afanas'ev and Stesmans, 2000), and MgO's barriers on GaN are 2.3 eV for holes and 0.1 for electrons, against a measured 1.2 and 2.8 (Supardan and colleagues, 2019)."], "against_photoemission": "This very pair wasn't compared. In the check's TiO₂ on GaN, the insulator's conduction edge over the channel's valence edge is 0.53 eV above one group's measured value, and the barrier for holes is 0.34 eV above one group's measured value. Nitrogen moves the valence edge, and this design may miss by another amount.", "quench_ps": 14.1, "partly_crystallised": false, "strongest_bragg_peak_of_the_cations": 0.341, "barriers_ev": {"electrons": 0.157, "holes": -0.095}, "r2scan_gap_at_one_k_point_ev": 1.852, "largest_force_left_ev_angstrom": 0.081, "structure_from_learned_potential": {"lattice_angstrom": [[9.567, 5.524, 0.0], [-9.567, 5.524, 0.0], [0.0, 0.0, 43.734]], "sites_fractional": [["Ga", 0.0008, 0.4981, 0.6412], ["Ga", 0.1689, 0.8358, 0.6411], ["Ga", 0.9985, 0.9988, 0.6428], ["Ga", 0.1682, 0.3309, 0.6415], ["Ga", 0.3336, 0.6642, 0.6403], ["Ga", 0.3344, 0.166, 0.6413], ["Ga", 0.4996, 0.497, 0.6421], ["Ga", 0.6641, 0.8315, 0.6393], ["Ga", 0.4997, 0.0008, 0.6406], ["Ga", 0.6646, 0.3324, 0.6413], ["Ga", 0.8392, 0.6691, 0.6429], ["Ga", 0.8334, 0.1626, 0.6388], ["N", 0.1667, 0.6669, 0.6276], ["N", 0.3338, 0.9994, 0.6261], ["N", 0.1653, 0.1636, 0.6275], ["N", 0.3333, 0.4973, 0.6264], ["N", 0.4971, 0.8329, 0.6263], ["N", 0.5001, 0.3331, 0.626], ["N", 0.6697, 0.6646, 0.6277], ["N", 0.8332, 0.9964, 0.6259], ["N", 0.6674, 0.1669, 0.6262], ["N", 0.8345, 0.5, 0.6276], ["N", 0.0018, 0.8343, 0.627], ["N", 0.0008, 0.3317, 0.627], ["Ga", 0.1668, 0.6671, 0.5822], ["Ga", 0.3334, 0.0001, 0.5818], ["Ga", 0.1665, 0.166, 0.5825], ["Ga", 0.3336, 0.4993, 0.582], ["Ga", 0.4994, 0.8335, 0.5817], ["Ga", 0.5, 0.3334, 0.582], ["Ga", 0.6673, 0.6656, 0.5825], ["Ga", 0.8339, 0.9993, 0.5816], ["Ga", 0.6664, 0.1669, 0.5817], ["Ga", 0.8333, 0.5002, 0.5825], ["Ga", 1.0, 0.8335, 0.5824], ["Ga", 0.0006, 0.3335, 0.582], ["N", 0.0, 0.5, 0.5675], ["N", 0.1667, 0.8333, 0.5675], ["N", 0.0, 0.0, 0.5675], ["N", 0.1667, 0.3333, 0.5675], ["N", 0.3333, 0.6667, 0.5675], ["N", 0.3333, 0.1667, 0.5675], ["N", 0.5, 0.5, 0.5675], ["N", 0.6667, 0.8333, 0.5675], ["N", 0.5, 0.0, 0.5675], ["N", 0.6667, 0.3333, 0.5675], ["N", 0.8333, 0.6667, 0.5675], ["N", 0.8333, 0.1667, 0.5675], ["Ga", 0.0, 0.5, 0.5228], ["Ga", 0.1667, 0.8333, 0.5228], ["Ga", 0.0, 0.0, 0.5228], ["Ga", 0.1667, 0.3333, 0.5228], ["Ga", 0.3333, 0.6667, 0.5228], ["Ga", 0.3333, 0.1667, 0.5228], ["Ga", 0.5, 0.5, 0.5228], ["Ga", 0.6667, 0.8333, 0.5228], ["Ga", 0.5, 0.0, 0.5228], ["Ga", 0.6667, 0.3333, 0.5228], ["Ga", 0.8333, 0.6667, 0.5228], ["Ga", 0.8333, 0.1667, 0.5228], ["N", 0.1667, 0.6667, 0.5081], ["N", 0.3333, 1.0, 0.5081], ["N", 0.1667, 0.1667, 0.5081], ["N", 0.3333, 0.5, 0.5081], ["N", 0.5, 0.8333, 0.5081], ["N", 0.5, 0.3333, 0.5081], ["N", 0.6667, 0.6667, 0.5081], ["N", 0.8333, 1.0, 0.5081], ["N", 0.6667, 0.1667, 0.5081], ["N", 0.8333, 0.5, 0.5081], ["N", 0.0, 0.8333, 0.5081], ["N", 1.0, 0.3333, 0.5081], ["Ga", 0.1667, 0.6667, 0.4634], ["Ga", 0.3333, 1.0, 0.4634], ["Ga", 0.1667, 0.1667, 0.4634], ["Ga", 0.3333, 0.5, 0.4634], ["Ga", 0.5, 0.8333, 0.4634], ["Ga", 0.5, 0.3333, 0.4634], ["Ga", 0.6667, 0.6667, 0.4634], ["Ga", 0.8333, 1.0, 0.4634], ["Ga", 0.6667, 0.1667, 0.4634], ["Ga", 0.8333, 0.5, 0.4634], ["Ga", 0.0, 0.8333, 0.4634], ["Ga", 1.0, 0.3333, 0.4634], ["N", 0.0, 0.5, 0.4488], ["N", 0.1667, 0.8333, 0.4488], ["N", 0.0, 0.0, 0.4488], ["N", 0.1667, 0.3333, 0.4488], ["N", 0.3333, 0.6667, 0.4488], ["N", 0.3333, 0.1667, 0.4488], ["N", 0.5, 0.5, 0.4488], ["N", 0.6667, 0.8333, 0.4488], ["N", 0.5, 0.0, 0.4488], ["N", 0.6667, 0.3333, 0.4488], ["N", 0.8333, 0.6667, 0.4488], ["N", 0.8333, 0.1667, 0.4488], ["Ga", 0.0, 0.5, 0.404], ["Ga", 0.1667, 0.8333, 0.404], ["Ga", 0.0, 0.0, 0.404], ["Ga", 0.1667, 0.3333, 0.404], ["Ga", 0.3333, 0.6667, 0.404], ["Ga", 0.3333, 0.1667, 0.404], ["Ga", 0.5, 0.5, 0.404], ["Ga", 0.6667, 0.8333, 0.404], ["Ga", 0.5, 0.0, 0.404], ["Ga", 0.6667, 0.3333, 0.404], ["Ga", 0.8333, 0.6667, 0.404], ["Ga", 0.8333, 0.1667, 0.404], ["N", 0.1667, 0.6667, 0.3894], ["N", 0.3333, 1.0, 0.3894], ["N", 0.1667, 0.1667, 0.3894], ["N", 0.3333, 0.5, 0.3894], ["N", 0.5, 0.8333, 0.3894], ["N", 0.5, 0.3333, 0.3894], ["N", 0.6667, 0.6667, 0.3894], ["N", 0.8333, 1.0, 0.3894], ["N", 0.6667, 0.1667, 0.3894], ["N", 0.8333, 0.5, 0.3894], ["N", 0.0, 0.8333, 0.3894], ["N", 1.0, 0.3333, 0.3894], ["H", 0.3333, 1.0, 0.3661], ["H", 0.1667, 0.1667, 0.3661], ["H", 0.3333, 0.5, 0.3661], ["H", 0.5, 0.8333, 0.3661], ["H", 0.6667, 0.6667, 0.3661], ["H", 0.6667, 0.1667, 0.3661], ["H", 0.8333, 0.5, 0.3661], ["H", 0.0, 0.8333, 0.3661], ["H", 1.0, 0.3333, 0.3661], ["Ga", 0.9964, 0.4975, 0.0031], ["Ga", 0.1608, 0.8314, 0.0014], ["Ga", 0.9979, 0.0056, 0.9992], ["Ga", 0.162, 0.333, 0.0006], ["Ga", 0.3292, 0.6679, 0.0006], ["Ga", 0.3312, 0.1721, 0.9988], ["Ga", 0.4988, 0.4992, 0.0005], ["Ga", 0.6653, 0.8296, 0.9957], ["Ga", 0.4932, 0.9944, 0.9992], ["Ga", 0.6609, 0.3285, 0.001], ["Ga", 0.8285, 0.6641, 0.0039], ["Ga", 0.8267, 0.1618, 0.9992], ["N", 0.163, 0.6667, 0.0164], ["N", 0.329, 0.0014, 0.0131], ["N", 0.165, 0.1685, 0.0149], ["N", 0.3313, 0.5001, 0.0138], ["N", 0.5002, 0.8316, 0.0135], ["N", 0.4981, 0.3337, 0.0154], ["N", 0.6624, 0.6664, 0.0151], ["N", 0.827, 0.9959, 0.0137], ["N", 0.661, 0.1608, 0.0144], ["N", 0.8277, 0.4949, 0.0158], ["N", 0.9955, 0.8369, 0.0148], ["N", 0.9924, 0.3282, 0.0153], ["Ga", 0.1668, 0.667, 0.0603], ["Ga", 0.3335, 0.001, 0.0587], ["Ga", 0.1667, 0.1667, 0.0593], ["Ga", 0.3332, 0.5, 0.0591], ["Ga", 0.5012, 0.8335, 0.0585], ["Ga", 0.4997, 0.3334, 0.0596], ["Ga", 0.6654, 0.6674, 0.0595], ["Ga", 0.832, 0.9989, 0.0585], ["Ga", 0.6664, 0.1656, 0.0591], ["Ga", 0.8323, 0.4986, 0.0602], ["Ga", 0.9999, 0.8349, 0.0596], ["Ga", 0.9987, 0.3318, 0.0597], ["N", 0.0, 0.5, 0.074], ["N", 0.1667, 0.8333, 0.074], ["N", 0.0, 0.0, 0.074], ["N", 0.1667, 0.3333, 0.074], ["N", 0.3333, 0.6667, 0.074], ["N", 0.3333, 0.1667, 0.074], ["N", 0.5, 0.5, 0.074], ["N", 0.6667, 0.8333, 0.074], ["N", 0.5, 0.0, 0.074], ["N", 0.6667, 0.3333, 0.074], ["N", 0.8333, 0.6667, 0.074], ["N", 0.8333, 0.1667, 0.074], ["Ga", 0.0, 0.5, 0.1188], ["Ga", 0.1667, 0.8333, 0.1188], ["Ga", 0.0, 0.0, 0.1188], ["Ga", 0.1667, 0.3333, 0.1188], ["Ga", 0.3333, 0.6667, 0.1188], ["Ga", 0.3333, 0.1667, 0.1188], ["Ga", 0.5, 0.5, 0.1188], ["Ga", 0.6667, 0.8333, 0.1188], ["Ga", 0.5, 0.0, 0.1188], ["Ga", 0.6667, 0.3333, 0.1188], ["Ga", 0.8333, 0.6667, 0.1188], ["Ga", 0.8333, 0.1667, 0.1188], ["N", 0.1667, 0.6667, 0.1334], ["N", 0.3333, 1.0, 0.1334], ["N", 0.1667, 0.1667, 0.1334], ["N", 0.3333, 0.5, 0.1334], ["N", 0.5, 0.8333, 0.1334], ["N", 0.5, 0.3333, 0.1334], ["N", 0.6667, 0.6667, 0.1334], ["N", 0.8333, 1.0, 0.1334], ["N", 0.6667, 0.1667, 0.1334], ["N", 0.8333, 0.5, 0.1334], ["N", 0.0, 0.8333, 0.1334], ["N", 1.0, 0.3333, 0.1334], ["Ga", 0.1667, 0.6667, 0.1782], ["Ga", 0.3333, 1.0, 0.1782], ["Ga", 0.1667, 0.1667, 0.1782], ["Ga", 0.3333, 0.5, 0.1782], ["Ga", 0.5, 0.8333, 0.1782], ["Ga", 0.5, 0.3333, 0.1782], ["Ga", 0.6667, 0.6667, 0.1782], ["Ga", 0.8333, 1.0, 0.1782], ["Ga", 0.6667, 0.1667, 0.1782], ["Ga", 0.8333, 0.5, 0.1782], ["Ga", 0.0, 0.8333, 0.1782], ["Ga", 1.0, 0.3333, 0.1782], ["N", 0.0, 0.5, 0.1928], ["N", 0.1667, 0.8333, 0.1928], ["N", 0.0, 0.0, 0.1928], ["N", 0.1667, 0.3333, 0.1928], ["N", 0.3333, 0.6667, 0.1928], ["N", 0.3333, 0.1667, 0.1928], ["N", 0.5, 0.5, 0.1928], ["N", 0.6667, 0.8333, 0.1928], ["N", 0.5, 0.0, 0.1928], ["N", 0.6667, 0.3333, 0.1928], ["N", 0.8333, 0.6667, 0.1928], ["N", 0.8333, 0.1667, 0.1928], ["Ga", 0.0, 0.5, 0.2375], ["Ga", 0.1667, 0.8333, 0.2375], ["Ga", 0.0, 0.0, 0.2375], ["Ga", 0.1667, 0.3333, 0.2375], ["Ga", 0.3333, 0.6667, 0.2375], ["Ga", 0.3333, 0.1667, 0.2375], ["Ga", 0.5, 0.5, 0.2375], ["Ga", 0.6667, 0.8333, 0.2375], ["Ga", 0.5, 0.0, 0.2375], ["Ga", 0.6667, 0.3333, 0.2375], ["Ga", 0.8333, 0.6667, 0.2375], ["Ga", 0.8333, 0.1667, 0.2375], ["N", 0.1667, 0.6667, 0.2522], ["N", 0.3333, 1.0, 0.2522], ["N", 0.1667, 0.1667, 0.2522], ["N", 0.3333, 0.5, 0.2522], ["N", 0.5, 0.8333, 0.2522], ["N", 0.5, 0.3333, 0.2522], ["N", 0.6667, 0.6667, 0.2522], ["N", 0.8333, 1.0, 0.2522], ["N", 0.6667, 0.1667, 0.2522], ["N", 0.8333, 0.5, 0.2522], ["N", 0.0, 0.8333, 0.2522], ["N", 1.0, 0.3333, 0.2522], ["H", 0.3333, 1.0, 0.2755], ["H", 0.1667, 0.1667, 0.2755], ["H", 0.3333, 0.5, 0.2755], ["H", 0.5, 0.8333, 0.2755], ["H", 0.6667, 0.6667, 0.2755], ["H", 0.6667, 0.1667, 0.2755], ["H", 0.8333, 0.5, 0.2755], ["H", 0.0, 0.8333, 0.2755], ["H", 1.0, 0.3333, 0.2755], ["O", 0.0007, 0.5153, 0.9608], ["Ti", 0.985, 0.6664, 0.9409], ["O", 0.1905, 0.0039, 0.7332], ["N", 0.952, 0.1105, 0.7436], ["N", 0.4957, 0.4955, 0.686], ["O", 0.6554, 0.7421, 0.7308], ["Ti", 0.2796, 0.2086, 0.8288], ["O", 0.0111, 0.0655, 0.9589], ["N", 0.8291, 0.4595, 0.8604], ["O", 0.1388, 0.0284, 0.9042], ["O", 0.5139, 0.3803, 0.8511], ["N", 0.6305, 0.4803, 0.9062], ["Ti", 0.9745, 0.1745, 0.9354], ["Ti", 0.601, 0.4692, 0.8122], ["Ti", 0.2511, 0.4571, 0.879], ["N", 0.6133, 0.1838, 0.8458], ["O", 0.0199, 0.5704, 0.9063], ["O", 0.5266, 0.5054, 0.9576], ["Hf", 0.795, 0.9468, 0.7139], ["Ti", 0.3399, 0.0157, 0.7076], ["O", 0.3767, 0.8878, 0.7399], ["Ti", 0.6831, 0.165, 0.7006], ["N", 0.4049, 0.5982, 0.8591], ["Ti", 0.6902, 0.8888, 0.9149], ["O", 0.9031, 0.8524, 0.7395], ["O", 0.5828, 0.5734, 0.7784], ["Ti", 0.0275, 0.8687, 0.7067], ["Ti", 0.8748, 0.0687, 0.8465], ["Hf", 0.8431, 0.4984, 0.7103], ["N", 0.6832, 0.9328, 0.8397], ["Ti", 0.082, 0.8874, 0.832], ["O", 0.1141, 0.7453, 0.8491], ["Ti", 0.5411, 0.5548, 0.8717], ["O", 0.1957, 0.3025, 0.8463], ["O", 0.2745, 0.8683, 0.907], ["O", 0.0886, 0.3707, 0.7352], ["O", 0.9222, 0.7408, 0.9098], ["O", 0.2765, 0.0535, 0.8511], ["O", 0.5233, 0.8615, 0.7821], ["Ti", 0.3264, 0.1543, 0.7687], ["O", 0.1891, 0.3658, 0.7875], ["N", 0.5495, 0.9316, 0.9021], ["N", 0.3587, 0.1732, 0.6842], ["N", 0.7707, 0.481, 0.8016], ["Hf", 0.9678, 0.9892, 0.7795], ["O", 0.4022, 0.8534, 0.8426], ["N", 0.8995, 0.2558, 0.8477], ["O", 0.6381, 0.8219, 0.6811], ["N", 0.9138, 0.6221, 0.7494], ["O", 0.9495, 0.1403, 0.8044], ["Ti", 0.7396, 0.6525, 0.7526], ["Ti", 0.9149, 0.3655, 0.8843], ["O", 0.6257, 0.2849, 0.9597], ["Ti", 0.4524, 0.342, 0.9291], ["O", 0.1837, 0.8692, 0.684], ["N", 0.0632, 0.3489, 0.906], ["Ti", 0.0693, 0.3432, 0.8197], ["Ti", 0.6038, 0.1549, 0.9323], ["O", 0.9085, 0.7691, 0.8561], ["O", 0.3022, 0.6766, 0.9592], ["O", 0.1589, 0.3307, 0.684], ["Ti", 0.3262, 0.7231, 0.7629], ["Ti", 0.128, 0.2398, 0.7209], ["O", 0.9709, 0.407, 0.7922], ["Ti", 0.6073, 0.7797, 0.81], ["O", 0.8891, 0.6826, 0.6856], ["Ti", 0.7733, 0.3052, 0.8209], ["N", 0.4701, 0.1842, 0.9069], ["Ti", 0.5637, 0.9909, 0.8579], ["Ti", 0.497, 0.3291, 0.7046], ["O", 0.4806, 0.9769, 0.9563], ["Ti", 0.9635, 0.6049, 0.7871], ["Ti", 0.6839, 0.6318, 0.9337], ["O", 0.8074, 0.1292, 0.6812], ["O", 0.3402, 0.2256, 0.9586], ["Ti", 0.3826, 0.8156, 0.9265], ["N", 0.6739, 0.8068, 0.9524], ["O", 0.0117, 0.5011, 0.6845], ["O", 0.6762, 0.0393, 0.7311], ["O", 0.6348, 0.6347, 0.8341], ["N", 0.6665, 0.3321, 0.6852], ["N", 0.7313, 0.1826, 0.7862], ["N", 0.7454, 0.2602, 0.9037], ["Ti", 0.1374, 0.4996, 0.9353], ["O", 0.6622, 0.7252, 0.8962], ["O", 0.4056, 0.0714, 0.7891], ["Ti", 0.296, 0.0339, 0.8926], ["O", 0.1691, 0.6397, 0.7345], ["O", 0.1205, 0.8075, 0.9599], ["O", 0.3349, 0.643, 0.6829], ["O", 0.8206, 0.634, 0.9615], ["N", 0.0066, 0.0053, 0.8477], ["O", 0.307, 0.2968, 0.7384], ["Ti", 0.4997, 0.6486, 0.7028], ["Ti", 0.3658, 0.4681, 0.7747], ["N", 0.4095, 0.3224, 0.7957], ["N", 0.9758, 0.9811, 0.6866], ["O", 0.3625, 0.3979, 0.9002], ["O", 0.133, 0.3535, 0.9596], ["O", 0.1959, 0.6911, 0.7936], ["N", 0.1718, 0.0819, 0.7974], ["O", 0.9981, 0.7993, 0.7963], ["O", 0.6641, 0.4941, 0.7298], ["O", 0.5051, 0.027, 0.6834], ["O", 0.4854, 0.1704, 0.7341], ["Hf", 0.5429, 0.0395, 0.7665], ["O", 0.8202, 0.315, 0.7296], ["Ti", 0.6376, 0.3229, 0.8775], ["Ti", 0.1696, 0.5245, 0.7079], ["Ti", 0.9569, 0.6454, 0.8729], ["N", 0.8749, 0.0288, 0.899], ["O", 0.7679, 0.8406, 0.7889], ["O", 0.3696, 0.5854, 0.7386], ["Ti", 0.2944, 0.6695, 0.8303], ["Ti", 0.962, 0.9228, 0.888], ["N", 0.3903, 0.6252, 0.8002], ["Ti", 0.887, 0.2466, 0.7617], ["O", 0.8188, 0.1552, 0.9556], ["O", 0.1378, 0.5021, 0.8465], ["O", 0.2814, 0.6119, 0.9072]]}, "structure_after_r2scan": {"lattice_angstrom": [[9.567, 5.524, 0.0], [-9.567, 5.524, 0.0], [0.0, 0.0, 43.734]], "sites_fractional": [["Ga", 0.0026, 0.4987, 0.6415], ["Ga", 0.1703, 0.8361, 0.6412], ["Ga", 0.9992, 0.9976, 0.6431], ["Ga", 0.1692, 0.3311, 0.6421], ["Ga", 0.335, 0.6645, 0.6404], ["Ga", 0.3358, 0.1661, 0.642], ["Ga", 0.5008, 0.4971, 0.6425], ["Ga", 0.6655, 0.8315, 0.6396], ["Ga", 0.501, 0.0008, 0.6408], ["Ga", 0.6665, 0.332, 0.6415], ["Ga", 0.8407, 0.6686, 0.6431], ["Ga", 0.8345, 0.1623, 0.6391], ["N", 0.1683, 0.6671, 0.6276], ["N", 0.3353, 0.0, 0.6262], ["N", 0.1665, 0.1638, 0.6278], ["N", 0.3343, 0.4974, 0.6265], ["N", 0.4986, 0.8331, 0.6263], ["N", 0.5015, 0.3332, 0.6263], ["N", 0.6711, 0.6649, 0.6277], ["N", 0.8344, 0.9963, 0.626], ["N", 0.6687, 0.1664, 0.6261], ["N", 0.8364, 0.5001, 0.6276], ["N", 0.0031, 0.834, 0.6269], ["N", 0.0021, 0.332, 0.6272], ["Ga", 0.1669, 0.6672, 0.5824], ["Ga", 0.3336, 0.0004, 0.582], ["Ga", 0.1666, 0.1661, 0.5828], ["Ga", 0.3336, 0.4992, 0.5822], ["Ga", 0.4996, 0.8337, 0.5819], ["Ga", 0.5001, 0.3335, 0.5822], ["Ga", 0.6675, 0.6656, 0.5827], ["Ga", 0.834, 0.9993, 0.5818], ["Ga", 0.6665, 0.1669, 0.5819], ["Ga", 0.8335, 0.5003, 0.5827], ["Ga", 0.0001, 0.8335, 0.5825], ["Ga", 0.0008, 0.3335, 0.5823], ["N", 0.0, 0.5, 0.5675], ["N", 0.1667, 0.8333, 0.5675], ["N", 0.0, 0.0, 0.5675], ["N", 0.1667, 0.3333, 0.5675], ["N", 0.3333, 0.6667, 0.5675], ["N", 0.3333, 0.1667, 0.5675], ["N", 0.5, 0.5, 0.5675], ["N", 0.6667, 0.8333, 0.5675], ["N", 0.5, 0.0, 0.5675], ["N", 0.6667, 0.3333, 0.5675], ["N", 0.8333, 0.6667, 0.5675], ["N", 0.8333, 0.1667, 0.5675], ["Ga", 0.0, 0.5, 0.5228], ["Ga", 0.1667, 0.8333, 0.5228], ["Ga", 0.0, 0.0, 0.5228], ["Ga", 0.1667, 0.3333, 0.5228], ["Ga", 0.3333, 0.6667, 0.5228], ["Ga", 0.3333, 0.1667, 0.5228], ["Ga", 0.5, 0.5, 0.5228], ["Ga", 0.6667, 0.8333, 0.5228], ["Ga", 0.5, 0.0, 0.5228], ["Ga", 0.6667, 0.3333, 0.5228], ["Ga", 0.8333, 0.6667, 0.5228], ["Ga", 0.8333, 0.1667, 0.5228], ["N", 0.1667, 0.6667, 0.5081], ["N", 0.3333, 1.0, 0.5081], ["N", 0.1667, 0.1667, 0.5081], ["N", 0.3333, 0.5, 0.5081], ["N", 0.5, 0.8333, 0.5081], ["N", 0.5, 0.3333, 0.5081], ["N", 0.6667, 0.6667, 0.5081], ["N", 0.8333, 1.0, 0.5081], ["N", 0.6667, 0.1667, 0.5081], ["N", 0.8333, 0.5, 0.5081], ["N", 0.0, 0.8333, 0.5081], ["N", 1.0, 0.3333, 0.5081], ["Ga", 0.1667, 0.6667, 0.4634], ["Ga", 0.3333, 1.0, 0.4634], ["Ga", 0.1667, 0.1667, 0.4634], ["Ga", 0.3333, 0.5, 0.4634], ["Ga", 0.5, 0.8333, 0.4634], ["Ga", 0.5, 0.3333, 0.4634], ["Ga", 0.6667, 0.6667, 0.4634], ["Ga", 0.8333, 1.0, 0.4634], ["Ga", 0.6667, 0.1667, 0.4634], ["Ga", 0.8333, 0.5, 0.4634], ["Ga", 0.0, 0.8333, 0.4634], ["Ga", 1.0, 0.3333, 0.4634], ["N", 0.0, 0.5, 0.4488], ["N", 0.1667, 0.8333, 0.4488], ["N", 0.0, 0.0, 0.4488], ["N", 0.1667, 0.3333, 0.4488], ["N", 0.3333, 0.6667, 0.4488], ["N", 0.3333, 0.1667, 0.4488], ["N", 0.5, 0.5, 0.4488], ["N", 0.6667, 0.8333, 0.4488], ["N", 0.5, 0.0, 0.4488], ["N", 0.6667, 0.3333, 0.4488], ["N", 0.8333, 0.6667, 0.4488], ["N", 0.8333, 0.1667, 0.4488], ["Ga", 0.0, 0.5, 0.404], ["Ga", 0.1667, 0.8333, 0.404], ["Ga", 0.0, 0.0, 0.404], ["Ga", 0.1667, 0.3333, 0.404], ["Ga", 0.3333, 0.6667, 0.404], ["Ga", 0.3333, 0.1667, 0.404], ["Ga", 0.5, 0.5, 0.404], ["Ga", 0.6667, 0.8333, 0.404], ["Ga", 0.5, 0.0, 0.404], ["Ga", 0.6667, 0.3333, 0.404], ["Ga", 0.8333, 0.6667, 0.404], ["Ga", 0.8333, 0.1667, 0.404], ["N", 0.1667, 0.6667, 0.3894], ["N", 0.3333, 1.0, 0.3894], ["N", 0.1667, 0.1667, 0.3894], ["N", 0.3333, 0.5, 0.3894], ["N", 0.5, 0.8333, 0.3894], ["N", 0.5, 0.3333, 0.3894], ["N", 0.6667, 0.6667, 0.3894], ["N", 0.8333, 1.0, 0.3894], ["N", 0.6667, 0.1667, 0.3894], ["N", 0.8333, 0.5, 0.3894], ["N", 0.0, 0.8333, 0.3894], ["N", 1.0, 0.3333, 0.3894], ["H", 0.3333, 1.0, 0.3661], ["H", 0.1667, 0.1667, 0.3661], ["H", 0.3333, 0.5, 0.3661], ["H", 0.5, 0.8333, 0.3661], ["H", 0.6667, 0.6667, 0.3661], ["H", 0.6667, 0.1667, 0.3661], ["H", 0.8333, 0.5, 0.3661], ["H", 0.0, 0.8333, 0.3661], ["H", 1.0, 0.3333, 0.3661], ["Ga", 0.9992, 0.5002, 0.0028], ["Ga", 0.1638, 0.834, 0.0014], ["Ga", 0.0006, 0.0076, 0.9992], ["Ga", 0.1646, 0.3355, 0.0004], ["Ga", 0.3319, 0.6709, 0.0006], ["Ga", 0.3335, 0.1745, 0.9988], ["Ga", 0.5012, 0.5016, 0.0006], ["Ga", 0.6687, 0.8329, 0.9957], ["Ga", 0.4963, 0.997, 0.9989], ["Ga", 0.6629, 0.3305, 0.0008], ["Ga", 0.8312, 0.666, 0.0037], ["Ga", 0.8304, 0.165, 0.9994], ["N", 0.1656, 0.6692, 0.0164], ["N", 0.3321, 0.004, 0.0132], ["N", 0.1674, 0.1709, 0.015], ["N", 0.3338, 0.5028, 0.0138], ["N", 0.503, 0.8343, 0.0136], ["N", 0.5005, 0.3362, 0.0154], ["N", 0.6653, 0.6688, 0.015], ["N", 0.8302, 0.9988, 0.0139], ["N", 0.6636, 0.1631, 0.0143], ["N", 0.83, 0.4969, 0.0157], ["N", 0.9978, 0.8385, 0.0147], ["N", 0.9956, 0.3314, 0.0154], ["Ga", 0.167, 0.6672, 0.0601], ["Ga", 0.3338, 0.0013, 0.0586], ["Ga", 0.1669, 0.1671, 0.0592], ["Ga", 0.3334, 0.5003, 0.059], ["Ga", 0.5015, 0.8338, 0.0585], ["Ga", 0.4999, 0.3337, 0.0595], ["Ga", 0.6658, 0.6677, 0.0594], ["Ga", 0.8323, 0.9992, 0.0585], ["Ga", 0.6665, 0.1658, 0.059], ["Ga", 0.8325, 0.4988, 0.06], ["Ga", 0.0001, 0.8351, 0.0595], ["Ga", 0.999, 0.3322, 0.0596], ["N", 0.0, 0.5, 0.074], ["N", 0.1667, 0.8333, 0.074], ["N", 0.0, 0.0, 0.074], ["N", 0.1667, 0.3333, 0.074], ["N", 0.3333, 0.6667, 0.074], ["N", 0.3333, 0.1667, 0.074], ["N", 0.5, 0.5, 0.074], ["N", 0.6667, 0.8333, 0.074], ["N", 0.5, 0.0, 0.074], ["N", 0.6667, 0.3333, 0.074], ["N", 0.8333, 0.6667, 0.074], ["N", 0.8333, 0.1667, 0.074], ["Ga", 0.0, 0.5, 0.1188], ["Ga", 0.1667, 0.8333, 0.1188], ["Ga", 0.0, 0.0, 0.1188], ["Ga", 0.1667, 0.3333, 0.1188], ["Ga", 0.3333, 0.6667, 0.1188], ["Ga", 0.3333, 0.1667, 0.1188], ["Ga", 0.5, 0.5, 0.1188], ["Ga", 0.6667, 0.8333, 0.1188], ["Ga", 0.5, 0.0, 0.1188], ["Ga", 0.6667, 0.3333, 0.1188], ["Ga", 0.8333, 0.6667, 0.1188], ["Ga", 0.8333, 0.1667, 0.1188], ["N", 0.1667, 0.6667, 0.1334], ["N", 0.3333, 1.0, 0.1334], ["N", 0.1667, 0.1667, 0.1334], ["N", 0.3333, 0.5, 0.1334], ["N", 0.5, 0.8333, 0.1334], ["N", 0.5, 0.3333, 0.1334], ["N", 0.6667, 0.6667, 0.1334], ["N", 0.8333, 1.0, 0.1334], ["N", 0.6667, 0.1667, 0.1334], ["N", 0.8333, 0.5, 0.1334], ["N", 0.0, 0.8333, 0.1334], ["N", 1.0, 0.3333, 0.1334], ["Ga", 0.1667, 0.6667, 0.1782], ["Ga", 0.3333, 1.0, 0.1782], ["Ga", 0.1667, 0.1667, 0.1782], ["Ga", 0.3333, 0.5, 0.1782], ["Ga", 0.5, 0.8333, 0.1782], ["Ga", 0.5, 0.3333, 0.1782], ["Ga", 0.6667, 0.6667, 0.1782], ["Ga", 0.8333, 1.0, 0.1782], ["Ga", 0.6667, 0.1667, 0.1782], ["Ga", 0.8333, 0.5, 0.1782], ["Ga", 0.0, 0.8333, 0.1782], ["Ga", 1.0, 0.3333, 0.1782], ["N", 0.0, 0.5, 0.1928], ["N", 0.1667, 0.8333, 0.1928], ["N", 0.0, 0.0, 0.1928], ["N", 0.1667, 0.3333, 0.1928], ["N", 0.3333, 0.6667, 0.1928], ["N", 0.3333, 0.1667, 0.1928], ["N", 0.5, 0.5, 0.1928], ["N", 0.6667, 0.8333, 0.1928], ["N", 0.5, 0.0, 0.1928], ["N", 0.6667, 0.3333, 0.1928], ["N", 0.8333, 0.6667, 0.1928], ["N", 0.8333, 0.1667, 0.1928], ["Ga", 0.0, 0.5, 0.2375], ["Ga", 0.1667, 0.8333, 0.2375], ["Ga", 0.0, 0.0, 0.2375], ["Ga", 0.1667, 0.3333, 0.2375], ["Ga", 0.3333, 0.6667, 0.2375], ["Ga", 0.3333, 0.1667, 0.2375], ["Ga", 0.5, 0.5, 0.2375], ["Ga", 0.6667, 0.8333, 0.2375], ["Ga", 0.5, 0.0, 0.2375], ["Ga", 0.6667, 0.3333, 0.2375], ["Ga", 0.8333, 0.6667, 0.2375], ["Ga", 0.8333, 0.1667, 0.2375], ["N", 0.1667, 0.6667, 0.2522], ["N", 0.3333, 1.0, 0.2522], ["N", 0.1667, 0.1667, 0.2522], ["N", 0.3333, 0.5, 0.2522], ["N", 0.5, 0.8333, 0.2522], ["N", 0.5, 0.3333, 0.2522], ["N", 0.6667, 0.6667, 0.2522], ["N", 0.8333, 1.0, 0.2522], ["N", 0.6667, 0.1667, 0.2522], ["N", 0.8333, 0.5, 0.2522], ["N", 0.0, 0.8333, 0.2522], ["N", 1.0, 0.3333, 0.2522], ["H", 0.3333, 1.0, 0.2755], ["H", 0.1667, 0.1667, 0.2755], ["H", 0.3333, 0.5, 0.2755], ["H", 0.5, 0.8333, 0.2755], ["H", 0.6667, 0.6667, 0.2755], ["H", 0.6667, 0.1667, 0.2755], ["H", 0.8333, 0.5, 0.2755], ["H", 0.0, 0.8333, 0.2755], ["H", 1.0, 0.3333, 0.2755], ["O", 0.0067, 0.5211, 0.9608], ["Ti", 0.9928, 0.6736, 0.9408], ["O", 0.1912, 0.9972, 0.7329], ["N", 0.954, 0.1103, 0.7434], ["N", 0.4984, 0.4937, 0.6862], ["O", 0.6558, 0.7364, 0.7307], ["Ti", 0.2575, 0.1944, 0.8298], ["O", 0.0149, 0.0657, 0.9589], ["N", 0.8382, 0.4647, 0.8606], ["O", 0.1553, 0.0423, 0.9046], ["O", 0.5334, 0.3918, 0.8522], ["N", 0.6399, 0.4863, 0.9069], ["Ti", 0.9843, 0.182, 0.9364], ["Ti", 0.6006, 0.4679, 0.8121], ["Ti", 0.2601, 0.4617, 0.8796], ["N", 0.6198, 0.1885, 0.8461], ["O", 0.0284, 0.5775, 0.9064], ["O", 0.5314, 0.5113, 0.9579], ["Hf", 0.7946, 0.9425, 0.7139], ["Ti", 0.339, 0.0099, 0.7084], ["O", 0.3807, 0.889, 0.7395], ["Ti", 0.6842, 0.1615, 0.7009], ["N", 0.4106, 0.6003, 0.8592], ["Ti", 0.6991, 0.8936, 0.9141], ["O", 0.9027, 0.8507, 0.7394], ["O", 0.5767, 0.5626, 0.7776], ["Ti", 0.0266, 0.8625, 0.707], ["Ti", 0.884, 0.0734, 0.846], ["Hf", 0.8452, 0.4948, 0.7107], ["N", 0.6914, 0.9366, 0.8406], ["Ti", 0.0869, 0.8867, 0.8309], ["O", 0.1207, 0.747, 0.8485], ["Ti", 0.5506, 0.5614, 0.8715], ["O", 0.1962, 0.3082, 0.8474], ["O", 0.2813, 0.8723, 0.9064], ["O", 0.0924, 0.3731, 0.7359], ["O", 0.9363, 0.7525, 0.9096], ["O", 0.2847, 0.0567, 0.8511], ["O", 0.5254, 0.8635, 0.7826], ["Ti", 0.3305, 0.1545, 0.7702], ["O", 0.1865, 0.3577, 0.7884], ["N", 0.5594, 0.9406, 0.9021], ["N", 0.3609, 0.172, 0.6846], ["N", 0.7692, 0.4803, 0.8011], ["Hf", 0.9645, 0.9846, 0.7793], ["O", 0.4116, 0.8564, 0.8424], ["N", 0.9041, 0.2562, 0.8481], ["O", 0.638, 0.819, 0.6812], ["N", 0.9163, 0.6234, 0.7488], ["O", 0.9516, 0.1388, 0.8041], ["Ti", 0.7378, 0.6457, 0.7531], ["Ti", 0.9227, 0.3713, 0.8845], ["O", 0.63, 0.2905, 0.9595], ["Ti", 0.4587, 0.3462, 0.9298], ["O", 0.1853, 0.8681, 0.6838], ["N", 0.0692, 0.3551, 0.9062], ["Ti", 0.0718, 0.3503, 0.8209], ["Ti", 0.6096, 0.1598, 0.9323], ["O", 0.9199, 0.78, 0.8565], ["O", 0.3091, 0.6826, 0.9593], ["O", 0.1621, 0.3303, 0.6845], ["Ti", 0.3295, 0.7219, 0.763], ["Ti", 0.1303, 0.2413, 0.7219], ["O", 0.9755, 0.4122, 0.7927], ["Ti", 0.6071, 0.7824, 0.8108], ["O", 0.8902, 0.6775, 0.6852], ["Ti", 0.773, 0.3041, 0.8211], ["N", 0.4809, 0.1931, 0.907], ["Ti", 0.5709, 0.9951, 0.8579], ["Ti", 0.5008, 0.3247, 0.7049], ["O", 0.4881, 0.9826, 0.9562], ["Ti", 0.9638, 0.603, 0.7865], ["Ti", 0.688, 0.6374, 0.9345], ["O", 0.8078, 0.1269, 0.6811], ["O", 0.3444, 0.2291, 0.9587], ["Ti", 0.39, 0.8198, 0.9261], ["N", 0.6811, 0.8143, 0.9523], ["O", 0.0151, 0.5009, 0.6847], ["O", 0.6767, 0.0348, 0.731], ["O", 0.6365, 0.6382, 0.8331], ["N", 0.6692, 0.3295, 0.6851], ["N", 0.7366, 0.1846, 0.7861], ["N", 0.7538, 0.268, 0.9041], ["Ti", 0.1437, 0.5069, 0.9348], ["O", 0.6678, 0.7287, 0.8963], ["O", 0.4112, 0.0713, 0.7897], ["Ti", 0.3079, 0.0403, 0.8926], ["O", 0.1712, 0.6405, 0.7349], ["O", 0.1297, 0.8135, 0.9598], ["O", 0.3368, 0.6427, 0.6828], ["O", 0.8272, 0.6406, 0.9613], ["N", 0.0288, 0.0204, 0.8473], ["O", 0.3075, 0.2954, 0.7397], ["Ti", 0.5005, 0.6458, 0.7032], ["Ti", 0.3616, 0.4603, 0.7755], ["N", 0.4023, 0.3157, 0.7979], ["N", 0.9733, 0.9733, 0.6864], ["O", 0.369, 0.401, 0.9008], ["O", 0.1375, 0.3561, 0.9595], ["O", 0.1998, 0.6945, 0.7935], ["N", 0.1685, 0.0692, 0.7965], ["O", 0.9936, 0.7924, 0.7965], ["O", 0.6662, 0.4896, 0.7299], ["O", 0.5071, 0.0261, 0.6832], ["O", 0.4873, 0.1701, 0.7342], ["Hf", 0.5462, 0.0396, 0.7665], ["O", 0.8232, 0.3119, 0.7296], ["Ti", 0.6459, 0.3336, 0.8787], ["Ti", 0.1737, 0.526, 0.7083], ["Ti", 0.9647, 0.6508, 0.873], ["N", 0.8851, 0.0326, 0.8988], ["O", 0.7648, 0.8373, 0.7888], ["O", 0.3695, 0.5834, 0.7386], ["Ti", 0.2953, 0.6729, 0.83], ["Ti", 0.9794, 0.9347, 0.8884], ["N", 0.3894, 0.6253, 0.8], ["Ti", 0.894, 0.248, 0.7622], ["O", 0.8288, 0.1628, 0.9561], ["O", 0.1418, 0.5071, 0.8471], ["O", 0.2893, 0.6193, 0.9073]]}, "definitions": "The barrier for holes is the channel's valence edge less the insulator's, and that for electrons is the insulator's conduction edge less the channel's. By our own rule, the glass's valence edge passes over one filled level for every 20 anions, which in oxides usually puts it 0.2 to 0.7 eV under the highest, and with nitrogen can put it further. Its conduction edge passes over up to as many empty levels that are spread over fewer than ten atoms.", "run_times": ["r²SCAN and HSE06 on the channel's crystal (4 atoms): 11 s on 16 vCPUs (Intel Xeon).", "melt, quench and vibrations of the glass with PET-MAD, 6 runs (107 atoms): 2,542 to 2,657 s each on 4 vCPUs (AMD EPYC).", "r²SCAN relaxation of the glass in the DFT code, 5 runs (107 atoms): 123 to 407 s each on 16 vCPUs (AMD EPYC).", "levels of the glass in the DFT code, once with HSE06 and twice with dielectric-dependent PBE0, 5 runs (107 atoms): 309 to 614 s each on 16 vCPUs (AMD EPYC).", "r²SCAN relaxation of the glass in the DFT code, with no result: 246 s on 16 vCPUs (AMD EPYC).", "melt and quench of the insulator on the channel with PET-MAD, 10 runs (288 atoms): 973 to 1,714 s each on 16 vCPUs (AMD EPYC, Intel Xeon).", "r²SCAN relaxation of the stack in the DFT code, 10 runs (378 atoms): 378 to 1,213 s each on 16 vCPUs (AMD EPYC, Intel Xeon)."]}